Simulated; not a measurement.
{"formula": "Na2U2SiO8F2", "space_group": "I4_1/amd", "property": "phonon spectrum", "method": {"name": "harmonic phonons by finite displacements in r²SCAN", "program": "The DFT code for the forces and phonopy 4.13 for the interpolation, with our own scripts for the force constants and sums", "known_error": "In our tests of r²SCAN on insulators without moments, the highest optical frequency at Γ, without any longitudinal shift, was typically 1.3% from the measured one (91 crystals) and the entropy at 298 K 1.2% (62), with nine in ten within about 6 and 4%, but one soft polar mode was 30% too low."}, "notes": ["The force constants are from frozen waves at 4 distinct wavevectors, on a superlattice that is at least 13 Å across.", "The LO–TO splitting is from Born charges and ε∞ found by perturbation theory with r²SCAN.", "The sums over the modes are given whether or not the crystal survives to each temperature, and leave out anharmonicity and thermal expansion.", "An instability between the calculated wavevectors could be missed, as could a weak one to a uniform strain.", "The Debye temperature is that of a Debye spectrum with the same mean frequency, and can lie far from the usual one, which rests on the sound waves.", "The dispersion's lines are in the reciprocal axes of the conventional cell, and run from Γ up to the wave that doubles the primitive cell. A point with * is interpolated, which is least sure for the lowest branches, and can make a real mode imaginary. At ζ = 0 the longitudinal modes have their shift for that direction.", "Wavevectors q are in the reciprocal axes of the conventional cell.", "The vibrations are calculated without spin–orbit coupling, which can shift them with such heavy atoms.", "The remaining notes are on the crystal's structure and ground state.", "Where empty 5f levels set the gap, that in r²SCAN can be far narrower than a hybrid functional's, and we haven't tested it against measurement.", "With spin–orbit coupling a gap in r²SCAN is usually too narrow, so it needn't be nearer the real one than the gap without."], "caution": "Some of these results are doubtful; see the notes after them.", "structure": {"origin_choice": 2, "cell": {"a": 6.96, "c": 18.433}, "sites": [["Na", "8c", 0, 0, 0], ["U", "8e", 0, 0.25, 0.2014], ["Si", "4b", 0, 0.25, 0.375], ["O", "16h", 0, 0.0108, 0.7971], ["O", "16h", 0, 0.0732, 0.4324], ["F", "8e", 0, 0.25, 0.0815]], "relaxed_in": "r²SCAN", "starting_structure": "a measured one from the Crystallography Open Database"}, "values": {"has_imaginary_modes": null, "highest_frequency_cm-1": 1057, "optical_frequencies_at_gamma_cm-1": [17, 56, 56, 79, 79, 86, 86, 89, 89, 99, 104, 106, 106, 110, 110, 110, 111, 111, 111, 113, 113, 124, 129, 148, 148, 160, 166, 166, 193, 198, 198, 203, 203, 215, 219, 223, 223, 223, 249, 249, 250, 253, 258, 258, 262, 262, 265, 276, 282, 282, 283, 283, 287, 289, 290, 294, 305, 305, 331, 409, 412, 416, 441, 449, 457, 457, 473, 473, 511, 589, 608, 777, 788, 790, 809, 833, 833, 844, 844, 866, 866, 894, 894, 931, 931, 977, 1057], "frequencies_at_zone_boundary_cm-1": {"q = (1/2, 0, 1/2)": [26, 45, 46, 55, 71, 74, 79, 81, 84, 87, 91, 92, 95, 102, 107, 109, 111, 113, 115, 124, 124, 127, 128, 132, 132, 134, 145, 146, 157, 163, 164, 171, 177, 202, 206, 212, 218, 218, 221, 224, 243, 249, 250, 250, 255, 260, 262, 262, 265, 267, 268, 279, 279, 281, 287, 297, 297, 305, 309, 323, 324, 324, 414, 416, 427, 427, 455, 457, 466, 466, 474, 480, 594, 606, 768, 777, 781, 783, 838, 839, 863, 865, 895, 896, 923, 924, 943, 945, 985, 1034], "q = (0, 0, 1)": [36, 36, 44, 44, 62, 62, 68, 68, 83, 83, 87, 87, 95, 95, 96, 96, 105, 105, 110, 110, 112, 112, 131, 131, 131, 131, 137, 137, 166, 166, 174, 174, 184, 184, 221, 221, 221, 221, 236, 236, 240, 240, 245, 245, 248, 248, 251, 251, 263, 263, 273, 273, 282, 282, 285, 285, 305, 305, 318, 318, 319, 319, 414, 414, 453, 453, 456, 456, 470, 470, 473, 473, 618, 618, 780, 780, 803, 803, 833, 833, 845, 845, 865, 865, 895, 895, 930, 930, 1046, 1046], "q = (1/2, 1/2, 0)": [49, 49, 64, 64, 72, 72, 87, 87, 102, 102, 104, 104, 106, 106, 114, 114, 117, 117, 119, 119, 126, 126, 136, 136, 140, 140, 152, 152, 157, 157, 160, 160, 162, 162, 207, 207, 208, 208, 242, 242, 247, 247, 258, 258, 263, 263, 264, 264, 265, 265, 271, 271, 287, 287, 295, 295, 302, 302, 315, 315, 321, 321, 418, 418, 422, 422, 462, 462, 467, 467, 468, 468, 595, 595, 759, 759, 760, 760, 860, 860, 893, 893, 918, 918, 927, 927, 947, 947, 985, 985]}, "dispersion_cm-1": {"(ζ, 0, 0)": {"ζ = 0": [0, 0, 0, 17, 56, 56, 79, 79, 86, 86, 89, 92, 99, 104, 106, 106, 110, 110, 110, 111, 111, 113, 113, 113, 124, 129, 148, 160, 166, 166, 172, 193, 198, 198, 203, 203, 215, 219, 223, 223, 224, 249, 250, 253, 258, 258, 262, 262, 265, 276, 279, 282, 283, 283, 287, 289, 290, 294, 305, 305, 331, 345, 409, 412, 416, 441, 449, 457, 458, 473, 473, 511, 589, 608, 777, 788, 790, 809, 833, 833, 844, 848, 866, 894, 894, 931, 931, 964, 977, 1057], "ζ = 1/2*": [26, 48, 53, 53, 58, 76, 77, 83, 88, 88, 91, 92, 97, 105, 107, 109, 112, 113, 115, 125, 125, 128, 130, 131, 132, 133, 145, 145, 158, 162, 167, 172, 173, 203, 206, 211, 217, 220, 222, 226, 243, 249, 250, 250, 253, 260, 261, 264, 266, 267, 269, 280, 280, 281, 285, 296, 298, 304, 308, 321, 324, 325, 412, 420, 424, 428, 456, 457, 466, 466, 474, 480, 595, 605, 767, 777, 782, 782, 839, 839, 863, 865, 895, 896, 923, 924, 938, 954, 981, 1034], "ζ = 1": [36, 36, 44, 44, 62, 62, 68, 68, 83, 83, 87, 87, 95, 95, 96, 96, 105, 105, 110, 110, 112, 112, 131, 131, 131, 131, 137, 137, 166, 166, 174, 174, 184, 184, 221, 221, 221, 221, 236, 236, 240, 240, 245, 245, 248, 248, 251, 251, 263, 263, 273, 273, 282, 282, 285, 285, 305, 305, 318, 318, 319, 319, 414, 414, 453, 453, 456, 456, 470, 470, 473, 473, 618, 618, 780, 780, 803, 803, 833, 833, 845, 845, 865, 865, 895, 895, 930, 930, 1046, 1046]}, "(ζ, ζ, 0)": {"ζ = 0": [0, 0, 0, 17, 56, 56, 79, 79, 86, 86, 89, 92, 99, 104, 106, 106, 110, 110, 110, 111, 111, 113, 113, 113, 124, 129, 148, 160, 166, 166, 172, 193, 198, 198, 203, 203, 215, 219, 223, 223, 224, 249, 250, 253, 258, 258, 262, 262, 265, 276, 279, 282, 283, 283, 287, 289, 290, 294, 305, 305, 331, 345, 409, 412, 416, 441, 449, 457, 458, 473, 473, 511, 589, 608, 777, 788, 790, 809, 833, 833, 844, 848, 866, 894, 894, 931, 931, 964, 977, 1057], "ζ = 1/4*": [33, 43, 48, 53, 75, 76, 78, 88, 91, 92, 94, 95, 96, 102, 102, 104, 106, 115, 116, 118, 121, 122, 124, 126, 132, 132, 148, 155, 160, 162, 168, 173, 187, 188, 203, 206, 207, 218, 224, 240, 244, 252, 254, 255, 256, 258, 261, 263, 264, 271, 271, 279, 285, 286, 289, 289, 290, 301, 315, 317, 324, 330, 412, 416, 416, 439, 445, 460, 460, 470, 472, 491, 589, 604, 767, 770, 771, 779, 843, 858, 862, 880, 886, 905, 920, 926, 938, 956, 966, 1036], "ζ = 1/2": [49, 49, 64, 64, 72, 72, 87, 87, 102, 102, 104, 104, 106, 106, 114, 114, 117, 117, 119, 119, 126, 126, 136, 136, 140, 140, 152, 152, 157, 157, 160, 160, 162, 162, 207, 207, 208, 208, 242, 242, 247, 247, 258, 258, 263, 263, 264, 264, 265, 265, 271, 271, 287, 287, 295, 295, 302, 302, 315, 315, 321, 321, 418, 418, 422, 422, 462, 462, 467, 467, 468, 468, 595, 595, 759, 759, 760, 760, 860, 860, 893, 893, 918, 918, 927, 927, 947, 947, 985, 985]}, "(0, 0, ζ)": {"ζ = 0": [0, 0, 0, 17, 56, 56, 79, 79, 86, 86, 89, 89, 99, 104, 106, 106, 110, 110, 110, 111, 111, 111, 113, 113, 129, 131, 148, 148, 160, 166, 166, 193, 198, 198, 203, 203, 215, 223, 223, 223, 229, 249, 249, 253, 253, 258, 258, 262, 262, 265, 276, 282, 282, 283, 283, 289, 290, 294, 305, 305, 330, 331, 412, 416, 441, 449, 454, 457, 457, 473, 473, 511, 589, 635, 781, 788, 790, 809, 833, 833, 844, 844, 866, 866, 894, 894, 931, 931, 1033, 1057], "ζ = 1/2*": [20, 20, 38, 49, 52, 52, 70, 70, 87, 87, 91, 96, 96, 98, 98, 100, 100, 109, 109, 112, 113, 113, 120, 120, 128, 131, 147, 147, 165, 165, 171, 184, 184, 191, 213, 213, 216, 227, 227, 231, 231, 247, 247, 251, 253, 253, 253, 260, 263, 263, 269, 279, 282, 282, 284, 284, 304, 305, 305, 307, 326, 328, 413, 415, 449, 451, 454, 456, 456, 473, 473, 497, 600, 631, 780, 783, 796, 807, 833, 833, 845, 845, 866, 866, 895, 895, 931, 931, 1037, 1054], "ζ = 1": [36, 36, 44, 44, 62, 62, 68, 68, 83, 83, 87, 87, 95, 95, 96, 96, 105, 105, 110, 110, 112, 112, 131, 131, 131, 131, 137, 137, 166, 166, 174, 174, 184, 184, 221, 221, 221, 221, 236, 236, 240, 240, 245, 245, 248, 248, 251, 251, 263, 263, 273, 273, 282, 282, 285, 285, 305, 305, 318, 318, 319, 319, 414, 414, 453, 453, 456, 456, 470, 470, 473, 473, 618, 618, 780, 780, 803, 803, 833, 833, 845, 845, 865, 865, 895, 895, 930, 930, 1046, 1046]}}, "density_of_states": {"bin_width_cm-1": 100, "percent_of_modes": [14, 24, 26, 6, 11, 1, 1, 4, 6, 6, 1]}, "mean_frequency_cm-1": 345, "mean_frequency_by_element_cm-1": {"Na": 143, "U": 153, "Si": 590, "O": 436, "F": 249}, "debye_temperature_of_the_mean_frequency_K": 661, "widest_gap_cm-1": 123, "branch_groups": [{"branches": 62, "range_cm-1": [0, 345], "kinetic_energy_percent": {"O": 46, "Na": 19, "U": 18, "F": 13}}, {"branches": 10, "range_cm-1": [409, 511], "kinetic_energy_percent": {"O": 48, "F": 36, "Si": 13}}, {"branches": 2, "range_cm-1": [589, 635], "kinetic_energy_percent": {"O": 67, "Si": 30}}, {"branches": 4, "range_cm-1": [758, 809], "kinetic_energy_percent": {"O": 95}}, {"branches": 12, "range_cm-1": [833, 1057], "kinetic_energy_percent": {"O": 78, "Si": 18}}], "zero_point_energy_meV_per_atom": 64.1, "vibrational_free_energy_meV_per_atom": {"50 K": 64, "100 K": 61, "200 K": 48, "298 K": 27, "600 K": -73, "1000 K": -262}, "vibrational_entropy_J_per_K_mol_atoms": {"50 K": 2.5, "100 K": 7.6, "200 K": 16.9, "298 K": 24.0, "600 K": 39.0, "1000 K": 51.0}, "isochoric_heat_capacity_J_per_K_mol_atoms": {"50 K": 4.7, "100 K": 10.4, "200 K": 16.4, "298 K": 19.3, "600 K": 22.9, "1000 K": 24.1}, "isochoric_specific_heat_at_298_K_J_per_g_K": 0.405, "mean_on_site_force_constant_N_per_m": {"Na": 33, "U": 757, "Si": 722, "O": 258, "F": 90}, "rms_displacement_along_one_axis_at_298_K_Å": null, "rms_displacement_along_one_axis_at_0_K_Å": null, "rms_displacement_by_axis_at_298_K_Å": null}, "ground_state": {"method": "r²SCAN", "program": "dft", "energy_above_hull_meV_per_atom": 0, "magnetic_order": "none"}, "notes_on_the_results": {"notes": ["The mode of 17 cm⁻¹ at Γ is within the calculation's noise of zero, and so might be imaginary.", "The optical frequencies at Γ are without the shift of the longitudinal modes, which takes none above the highest.", "The zone's boundary is listed only where a wave doubles the cell. The softest mode there has 65% of its kinetic energy on U and 28% on O, and moves the atoms mostly perpendicular to c. O moves furthest.", "A mode at Γ or on the zone's boundary is too soft, beside the calculation's noise, to be sure of its frequency or that it's real, so the displacements are unsettled and may be far off, and the sums at 50 to 200 K are less sure than the rest."]}, "run_times": {"this_property": ["r²SCAN single point (30 atoms, 4×4×4 k-mesh): 31 s on 4 vCPUs (AMD EPYC).", "r²SCAN single point, 67 runs: from 21 s (30 atoms, 4×4×4 k-mesh) to 60 s (60 atoms, 32 k-points) on 16 vCPUs (AMD EPYC), summing to 47 min.", "r²SCAN DFPT permittivity and Born charges with their ground state (30 atoms, 32 k-points, 32-point k-mesh for the field's response in a reduced basis): 4.7 min on 16 vCPUs (AMD EPYC).", "phonopy, phonon spectrum and thermal properties from given force constants (30 atoms): 8 s on 4 vCPUs (AMD EPYC).", "phonopy, phonon density of states from given force constants (30 atoms): 4 s on 4 vCPUs (AMD EPYC).", "phonopy, phonon dispersion from given force constants (30 atoms): 2 s on 4 vCPUs (AMD EPYC).", "Together these used 14 vCPU-hours."]}}